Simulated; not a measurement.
{"formula": "BaFe2(PO4)2", "space_group": "P1", "property": "core-level shift in X-ray photoemission", "of": {"line": "O 1s", "reference": "IrO₂, in space group 136"}, "method": {"name": "r²SCAN without a U or spin–orbit coupling, with a core electron taken out of one atom in a supercell of 52 atoms, and the valence electrons relaxed (ΔSCF). Our own script subtracts the reference crystal's result", "program": "VASP 6.6.1, with our DFT code and pydefect 0.10.1 for a charged supercell's images", "known_error": "Our only tests on magnets were ten lines of Fe, Co, Ni, NiO, Co₃Sn₂S₂, CuBi₂O₄ and VN (to which r²SCAN gives moments), of which divalent Cu's lay 1.5 eV below the measured one, and the others from 0.7 below to 0.4 above, while in ionic oxides without moments most lines were about 1 eV too high."}, "notes": ["The spins were started in the crystal's antiferromagnetic order, but without its U. The reference, IrO₂, is calculated with no moments allowed, so any shift includes what the moments themselves do.", "The hole leaves the supercell charged. The screening part includes a correction of +0.70 eV for its periodic images, with the electrons' permittivity of 3.3 to 3.6 that our DFT code gives in PBEsol+U.", "Counted from the valence band's top, as the known error's measurements of such crystals are too, a shift tells as much of that top as of the atom's charge. Counted from the Fermi level, as most spectra are, the line would lie higher by up to that top's real distance from the conduction band. The top is r²SCAN's, whose error differs between kinds of state, so a small shift between two crystals with unlike tops may be the functional's.", "The sites of O are numbered as the structure lists them, and a value without a site is the mean over its atoms.", "A positive shift is a higher binding energy than the reference's. The initial-state part is from the level's depth in the ground state, and the screening part is positive where the hole is screened less well than in the reference. Satellites, vibrations and surfaces are left out.", "The level's depth is from the crystal's own cell, and the screening part from two runs of the supercell with the same settings, with the hole and without. There the hole's atom is a species of its own, and the others may have softer PAW files.", "The reference was calculated at its measured structure.", "The remaining notes are on the crystal's structure and ground state.", "In our tests on oxides, the gap in r²SCAN with a U missed measured ones by 0.5 eV on average, and was about as often too wide as too narrow.", "r²SCAN+U can choose the wrong magnetic order, or give one to a crystal that really has none.", "With a U, an order of the d orbitals can distort a crystal far more than it really does."], "values": {"binding_energy_from_the_valence_band_top_eV": 531.84, "binding_energy_shift_eV": 1.84, "initial_state_part_eV": -0.52, "screening_part_eV": 2.35, "binding_energy_from_the_valence_band_top_by_site_eV": {"O1": 532.03, "O2": 532.04, "O3": 531.34, "O4": 531.94, "O5": 532.02, "O6": 531.36, "O7": 531.96, "O8": 532.0}, "binding_energy_shift_by_site_eV": {"O1": 2.03, "O2": 2.04, "O3": 1.34, "O4": 1.94, "O5": 2.02, "O6": 1.36, "O7": 1.96, "O8": 2.0}, "initial_state_part_by_site_eV": {"O1": -0.21, "O2": -0.26, "O3": -1.19, "O4": -0.37, "O5": -0.27, "O6": -1.17, "O7": -0.35, "O8": -0.3}, "screening_part_by_site_eV": {"O1": 2.24, "O2": 2.3, "O3": 2.53, "O4": 2.31, "O5": 2.29, "O6": 2.53, "O7": 2.31, "O8": 2.3}, "counted_from": "the valence band's top", "reference_counted_from": "the Fermi level"}, "structure": {"cell": {"a": 4.882, "b": 4.887, "c": 8.27, "alpha": 73.25, "beta": 73.7, "gamma": 60.16}, "sites": [["Ba", "1a", 0, 0, 0], ["Fe", "1a", 0.1728, 0.1665, 0.4898], ["Fe", "1a", 0.8265, 0.8405, 0.5106], ["P", "1a", 0.4232, 0.4301, 0.7279], ["P", "1a", 0.5822, 0.5792, 0.2728], ["O", "1a", 0.1552, 0.4438, 0.6528], ["O", "1a", 0.2579, 0.853, 0.3394], ["O", "1a", 0.3497, 0.3614, 0.9215], ["O", "1a", 0.4347, 0.7567, 0.6679], ["O", "1a", 0.5769, 0.2495, 0.3419], ["O", "1a", 0.6369, 0.6411, 0.0791], ["O", "1a", 0.7536, 0.1609, 0.665], ["O", "1a", 0.8579, 0.5733, 0.3352]], "relaxed_in": "r²SCAN+U (U = 2.5 eV on Fe)", "starting_structure": "a calculated one from the Materials Project"}, "ground_state": {"method": "r²SCAN+U", "program": "our DFT code", "energy_above_hull_meV_per_atom": 0, "magnetic_order": "antiferromagnetic"}, "notes_on_the_results": {"notes": ["The remaining notes are on the crystal's structure and ground state.", "The crystal's relaxation began in space group R-3 with 13 atoms in the primitive cell, and didn't keep that symmetry."]}, "run_times": {"this_property": ["Our DFT code, PBEsol+U DFPT permittivity and Born charges with their ground state (26 atoms, 120 k-points, 480-point k-mesh for the field's response in a reduced basis, spin-polarised): 14 min on 32 vCPUs (Intel Xeon).", "pydefect, image-charge correction: 2 s on 4 vCPUs (AMD EPYC).", "Its runs, timed or not, include those on its reference."]}}